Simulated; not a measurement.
{"material": "amorphous Y₀.₆B₀.₄O₀.₉₁N₀.₃₉ on GaN", "family": "amorphous insulators on GaN and silicon carbide", "design": {"channel": "GaN", "host": "Y", "guest": "B", "share": 0.4, "nitrogen": 0.3}, "what": "one periodic stack of amorphous Y₀.₆B₀.₄O₀.₉₁N₀.₃₉ and GaN(0001), with two interfaces", "formula": "Ga120Y30B20H18N142O51", "method": "Quenched from the melt with the learned potential PET-MAD, and partly relaxed in r²SCAN with the channel's inner planes held. The barriers use this stack's line-up, HSE06 edges for the channel, and dielectric-dependent PBE0 edges for the vibrating glass. The channel is two mirrored halves, whose backs are capped with hydrogen and face each other across a gap.", "check_against_measurements": {"summary": "Barriers for holes were compared with 18 photoemission values from three groups, mostly of simple oxides on GaN. A change of insulator within one group's values was 0.63 eV off, against 1.03 eV for predicting no change, but among the metal oxides alone it was hardly better than predicting no change. Barriers for electrons failed the same check (1.6 eV off, no better than no change), and oxynitrides, the interface's own dipole and the other properties are unchecked.", "properties": {"barrier for holes": {"bar": "missed, with an error in a change of 0.63 eV, where 0.5 was allowed and predicting no change gives 1.03", "least_change_taken_as_resolved": "0.65 eV"}}, "failed": {"barrier for electrons": "an error in a change of 1.63 eV, against a bar of 0.50 and 1.60 for predicting no change"}}, "known_limit": "Against 12 measured cases on GaN and SiC, ten of this method's conduction edges were within about 0.8 eV, as often high as low. MgO's was about 3 eV too low, and that of an oxide of Al and Ti 1.5 eV too high. So a change in the barrier for electrons between insulators was no better than predicting none.", "caveats": ["By our own rule, a cell is partly crystallised if its cations' strongest Bragg peak is over half a perfect crystal's. Glassy ones have 0.15 to 0.4 of it, and some lie between.", "The hybrid's gaps of these glasses can miss those of real films by about 2 eV either way. Silica's is 9.9 eV against a measured 8.9 (Afanas'ev and Stesmans, 2000), and MgO's barriers on GaN are 2.3 eV for holes and 0.1 for electrons, against a measured 1.2 and 2.8 (Supardan and colleagues, 2019)."], "quench_ps": 13.8, "partly_crystallised": false, "strongest_bragg_peak_of_the_cations": 0.143, "barriers_ev": {"electrons": 2.087, "holes": -0.378}, "r2scan_gap_at_one_k_point_ev": 0.335, "largest_force_left_ev_angstrom": 0.155, "structure_from_learned_potential": {"lattice_angstrom": [[9.567, 5.524, 0.0], [-9.567, 5.524, 0.0], [0.0, 0.0, 47.49]], "sites_fractional": [["Ga", 0.0056, 0.5014, 0.591], ["Ga", 0.1652, 0.8337, 0.5922], ["Ga", 0.0011, 0.9999, 0.5931], ["Ga", 0.167, 0.3381, 0.5908], ["Ga", 0.3343, 0.6726, 0.5911], ["Ga", 0.3359, 0.1661, 0.5827], ["Ga", 0.5034, 0.5051, 0.5834], ["Ga", 0.6673, 0.8364, 0.5927], ["Ga", 0.5057, 0.0037, 0.5898], ["Ga", 0.6758, 0.3497, 0.5919], ["Ga", 0.8397, 0.6678, 0.5874], ["Ga", 0.8461, 0.1756, 0.591], ["N", 0.1677, 0.6698, 0.5771], ["N", 0.3362, 0.0004, 0.5765], ["N", 0.169, 0.1696, 0.5785], ["N", 0.3351, 0.5027, 0.5776], ["N", 0.5038, 0.8362, 0.577], ["N", 0.5022, 0.3361, 0.5765], ["N", 0.6705, 0.6705, 0.5766], ["N", 0.8362, 0.0029, 0.5786], ["N", 0.6746, 0.1771, 0.5789], ["N", 0.8414, 0.503, 0.5757], ["N", 0.0029, 0.8388, 0.5769], ["N", 0.0062, 0.3373, 0.5756], ["Ga", 0.166, 0.6667, 0.5364], ["Ga", 0.3332, 0.997, 0.5351], ["Ga", 0.1641, 0.1666, 0.5357], ["Ga", 0.3314, 0.5006, 0.5354], ["Ga", 0.5008, 0.8332, 0.5362], ["Ga", 0.5023, 0.3339, 0.5342], ["Ga", 0.669, 0.6697, 0.535], ["Ga", 0.8335, 0.0004, 0.537], ["Ga", 0.6686, 0.1684, 0.5369], ["Ga", 0.8351, 0.4999, 0.5354], ["Ga", 0.0016, 0.8349, 0.5361], ["Ga", 0.9998, 0.334, 0.5355], ["N", 0.0, 0.5, 0.5226], ["N", 0.1667, 0.8333, 0.5226], ["N", 0.0, 0.0, 0.5226], ["N", 0.1667, 0.3333, 0.5226], ["N", 0.3333, 0.6667, 0.5226], ["N", 0.3333, 0.1667, 0.5226], ["N", 0.5, 0.5, 0.5226], ["N", 0.6667, 0.8333, 0.5226], ["N", 0.5, 0.0, 0.5226], ["N", 0.6667, 0.3333, 0.5226], ["N", 0.8333, 0.6667, 0.5226], ["N", 0.8333, 0.1667, 0.5226], ["Ga", 0.0, 0.5, 0.4814], ["Ga", 0.1667, 0.8333, 0.4814], ["Ga", 0.0, 0.0, 0.4814], ["Ga", 0.1667, 0.3333, 0.4814], ["Ga", 0.3333, 0.6667, 0.4814], ["Ga", 0.3333, 0.1667, 0.4814], ["Ga", 0.5, 0.5, 0.4814], ["Ga", 0.6667, 0.8333, 0.4814], ["Ga", 0.5, 0.0, 0.4814], ["Ga", 0.6667, 0.3333, 0.4814], ["Ga", 0.8333, 0.6667, 0.4814], ["Ga", 0.8333, 0.1667, 0.4814], ["N", 0.1667, 0.6667, 0.468], ["N", 0.3333, 1.0, 0.468], ["N", 0.1667, 0.1667, 0.468], ["N", 0.3333, 0.5, 0.468], ["N", 0.5, 0.8333, 0.468], ["N", 0.5, 0.3333, 0.468], ["N", 0.6667, 0.6667, 0.468], ["N", 0.8333, 1.0, 0.468], ["N", 0.6667, 0.1667, 0.468], ["N", 0.8333, 0.5, 0.468], ["N", 0.0, 0.8333, 0.468], ["N", 1.0, 0.3333, 0.468], ["Ga", 0.1667, 0.6667, 0.4267], ["Ga", 0.3333, 1.0, 0.4267], ["Ga", 0.1667, 0.1667, 0.4267], ["Ga", 0.3333, 0.5, 0.4267], ["Ga", 0.5, 0.8333, 0.4267], ["Ga", 0.5, 0.3333, 0.4267], ["Ga", 0.6667, 0.6667, 0.4267], ["Ga", 0.8333, 1.0, 0.4267], ["Ga", 0.6667, 0.1667, 0.4267], ["Ga", 0.8333, 0.5, 0.4267], ["Ga", 0.0, 0.8333, 0.4267], ["Ga", 1.0, 0.3333, 0.4267], ["N", 0.0, 0.5, 0.4133], ["N", 0.1667, 0.8333, 0.4133], ["N", 0.0, 0.0, 0.4133], ["N", 0.1667, 0.3333, 0.4133], ["N", 0.3333, 0.6667, 0.4133], ["N", 0.3333, 0.1667, 0.4133], ["N", 0.5, 0.5, 0.4133], ["N", 0.6667, 0.8333, 0.4133], ["N", 0.5, 0.0, 0.4133], ["N", 0.6667, 0.3333, 0.4133], ["N", 0.8333, 0.6667, 0.4133], ["N", 0.8333, 0.1667, 0.4133], ["Ga", 0.0, 0.5, 0.3721], ["Ga", 0.1667, 0.8333, 0.3721], ["Ga", 0.0, 0.0, 0.3721], ["Ga", 0.1667, 0.3333, 0.3721], ["Ga", 0.3333, 0.6667, 0.3721], ["Ga", 0.3333, 0.1667, 0.3721], ["Ga", 0.5, 0.5, 0.3721], ["Ga", 0.6667, 0.8333, 0.3721], ["Ga", 0.5, 0.0, 0.3721], ["Ga", 0.6667, 0.3333, 0.3721], ["Ga", 0.8333, 0.6667, 0.3721], ["Ga", 0.8333, 0.1667, 0.3721], ["N", 0.1667, 0.6667, 0.3586], ["N", 0.3333, 1.0, 0.3586], ["N", 0.1667, 0.1667, 0.3586], ["N", 0.3333, 0.5, 0.3586], ["N", 0.5, 0.8333, 0.3586], ["N", 0.5, 0.3333, 0.3586], ["N", 0.6667, 0.6667, 0.3586], ["N", 0.8333, 1.0, 0.3586], ["N", 0.6667, 0.1667, 0.3586], ["N", 0.8333, 0.5, 0.3586], ["N", 0.0, 0.8333, 0.3586], ["N", 1.0, 0.3333, 0.3586], ["H", 0.3333, 1.0, 0.3371], ["H", 0.1667, 0.1667, 0.3371], ["H", 0.3333, 0.5, 0.3371], ["H", 0.5, 0.8333, 0.3371], ["H", 0.6667, 0.6667, 0.3371], ["H", 0.6667, 0.1667, 0.3371], ["H", 0.8333, 0.5, 0.3371], ["H", 0.0, 0.8333, 0.3371], ["H", 1.0, 0.3333, 0.3371], ["Ga", 0.005, 0.5053, 0.0012], ["Ga", 0.174, 0.8363, 0.0026], ["Ga", 0.973, 0.9876, 0.9976], ["Ga", 0.1745, 0.3403, 0.9974], ["Ga", 0.337, 0.668, 0.0081], ["Ga", 0.3165, 0.1569, 0.9963], ["Ga", 0.5, 0.5011, 0.0017], ["Ga", 0.6823, 0.8376, 0.0013], ["Ga", 0.5097, 0.0086, 0.9976], ["Ga", 0.6699, 0.3312, 0.9984], ["Ga", 0.8276, 0.6609, 0.9986], ["Ga", 0.8457, 0.1682, 0.9966], ["N", 0.17, 0.6678, 0.0159], ["N", 0.3401, 0.005, 0.0129], ["N", 0.1544, 0.1613, 0.0114], ["N", 0.335, 0.5006, 0.0156], ["N", 0.5068, 0.8371, 0.011], ["N", 0.4949, 0.3271, 0.0101], ["N", 0.6668, 0.6644, 0.0147], ["N", 0.8306, 0.0058, 0.0171], ["N", 0.6765, 0.1698, 0.0124], ["N", 0.8337, 0.4979, 0.0129], ["N", 0.999, 0.8299, 0.0112], ["N", 0.0069, 0.3394, 0.0116], ["Ga", 0.1652, 0.6662, 0.0566], ["Ga", 0.3354, 0.0023, 0.0542], ["Ga", 0.1642, 0.1654, 0.0531], ["Ga", 0.3327, 0.4975, 0.0562], ["Ga", 0.5038, 0.837, 0.0548], ["Ga", 0.499, 0.3311, 0.0534], ["Ga", 0.6671, 0.6666, 0.0552], ["Ga", 0.8344, 0.0021, 0.0561], ["Ga", 0.6697, 0.1674, 0.0536], ["Ga", 0.8326, 0.4994, 0.0544], ["Ga", 0.9989, 0.8336, 0.0538], ["Ga", 0.0003, 0.3325, 0.0535], ["N", 0.0, 0.5, 0.0682], ["N", 0.1667, 0.8333, 0.0682], ["N", 0.0, 0.0, 0.0682], ["N", 0.1667, 0.3333, 0.0682], ["N", 0.3333, 0.6667, 0.0682], ["N", 0.3333, 0.1667, 0.0682], ["N", 0.5, 0.5, 0.0682], ["N", 0.6667, 0.8333, 0.0682], ["N", 0.5, 0.0, 0.0682], ["N", 0.6667, 0.3333, 0.0682], ["N", 0.8333, 0.6667, 0.0682], ["N", 0.8333, 0.1667, 0.0682], ["Ga", 0.0, 0.5, 0.1094], ["Ga", 0.1667, 0.8333, 0.1094], ["Ga", 0.0, 0.0, 0.1094], ["Ga", 0.1667, 0.3333, 0.1094], ["Ga", 0.3333, 0.6667, 0.1094], ["Ga", 0.3333, 0.1667, 0.1094], ["Ga", 0.5, 0.5, 0.1094], ["Ga", 0.6667, 0.8333, 0.1094], ["Ga", 0.5, 0.0, 0.1094], ["Ga", 0.6667, 0.3333, 0.1094], ["Ga", 0.8333, 0.6667, 0.1094], ["Ga", 0.8333, 0.1667, 0.1094], ["N", 0.1667, 0.6667, 0.1229], ["N", 0.3333, 1.0, 0.1229], ["N", 0.1667, 0.1667, 0.1229], ["N", 0.3333, 0.5, 0.1229], ["N", 0.5, 0.8333, 0.1229], ["N", 0.5, 0.3333, 0.1229], ["N", 0.6667, 0.6667, 0.1229], ["N", 0.8333, 1.0, 0.1229], ["N", 0.6667, 0.1667, 0.1229], ["N", 0.8333, 0.5, 0.1229], ["N", 0.0, 0.8333, 0.1229], ["N", 1.0, 0.3333, 0.1229], ["Ga", 0.1667, 0.6667, 0.1641], ["Ga", 0.3333, 1.0, 0.1641], ["Ga", 0.1667, 0.1667, 0.1641], ["Ga", 0.3333, 0.5, 0.1641], ["Ga", 0.5, 0.8333, 0.1641], ["Ga", 0.5, 0.3333, 0.1641], ["Ga", 0.6667, 0.6667, 0.1641], ["Ga", 0.8333, 1.0, 0.1641], ["Ga", 0.6667, 0.1667, 0.1641], ["Ga", 0.8333, 0.5, 0.1641], ["Ga", 0.0, 0.8333, 0.1641], ["Ga", 1.0, 0.3333, 0.1641], ["N", 0.0, 0.5, 0.1775], ["N", 0.1667, 0.8333, 0.1775], ["N", 0.0, 0.0, 0.1775], ["N", 0.1667, 0.3333, 0.1775], ["N", 0.3333, 0.6667, 0.1775], ["N", 0.3333, 0.1667, 0.1775], ["N", 0.5, 0.5, 0.1775], ["N", 0.6667, 0.8333, 0.1775], ["N", 0.5, 0.0, 0.1775], ["N", 0.6667, 0.3333, 0.1775], ["N", 0.8333, 0.6667, 0.1775], ["N", 0.8333, 0.1667, 0.1775], ["Ga", 0.0, 0.5, 0.2188], ["Ga", 0.1667, 0.8333, 0.2188], ["Ga", 0.0, 0.0, 0.2188], ["Ga", 0.1667, 0.3333, 0.2188], ["Ga", 0.3333, 0.6667, 0.2188], ["Ga", 0.3333, 0.1667, 0.2188], ["Ga", 0.5, 0.5, 0.2188], ["Ga", 0.6667, 0.8333, 0.2188], ["Ga", 0.5, 0.0, 0.2188], ["Ga", 0.6667, 0.3333, 0.2188], ["Ga", 0.8333, 0.6667, 0.2188], ["Ga", 0.8333, 0.1667, 0.2188], ["N", 0.1667, 0.6667, 0.2322], ["N", 0.3333, 1.0, 0.2322], ["N", 0.1667, 0.1667, 0.2322], ["N", 0.3333, 0.5, 0.2322], ["N", 0.5, 0.8333, 0.2322], ["N", 0.5, 0.3333, 0.2322], ["N", 0.6667, 0.6667, 0.2322], ["N", 0.8333, 1.0, 0.2322], ["N", 0.6667, 0.1667, 0.2322], ["N", 0.8333, 0.5, 0.2322], ["N", 0.0, 0.8333, 0.2322], ["N", 1.0, 0.3333, 0.2322], ["H", 0.3333, 1.0, 0.2537], ["H", 0.1667, 0.1667, 0.2537], ["H", 0.3333, 0.5, 0.2537], ["H", 0.5, 0.8333, 0.2537], ["H", 0.6667, 0.6667, 0.2537], ["H", 0.6667, 0.1667, 0.2537], ["H", 0.8333, 0.5, 0.2537], ["H", 0.0, 0.8333, 0.2537], ["H", 1.0, 0.3333, 0.2537], ["O", 0.5982, 0.5781, 0.7219], ["Y", 0.4781, 0.8774, 0.7818], ["N", 0.6957, 0.0464, 0.8036], ["Y", 0.2231, 0.705, 0.7256], ["N", 0.5692, 0.5326, 0.8948], ["O", 0.2507, 0.5186, 0.7197], ["N", 0.9252, 0.4708, 0.8428], ["O", 0.0564, 0.0937, 0.6945], ["O", 0.25, 0.1046, 0.9594], ["Y", 0.2837, 0.5398, 0.6672], ["B", 0.5771, 0.7957, 0.6518], ["O", 0.1475, 0.0763, 0.8198], ["N", 0.6629, 0.9284, 0.9345], ["N", 0.8247, 0.872, 0.7008], ["O", 0.3748, 0.3819, 0.8072], ["O", 0.1724, 0.8455, 0.6296], ["Y", 0.7675, 0.2316, 0.8315], ["O", 0.143, 0.3347, 0.6295], ["O", 0.0103, 0.4692, 0.6291], ["O", 0.8813, 0.2158, 0.6301], ["Y", 0.7762, 0.5412, 0.8196], ["B", 0.5802, 0.1395, 0.7387], ["Y", 0.1458, 0.2718, 0.8046], ["O", 0.6796, 0.3109, 0.9582], ["B", 0.6645, 0.5679, 0.8723], ["O", 0.3476, 0.503, 0.8728], ["Y", 0.8664, 0.538, 0.9305], ["B", 0.6706, 0.226, 0.6999], ["Y", 0.5549, 0.2763, 0.8812], ["B", 0.5741, 0.1857, 0.9471], ["Y", 0.1874, 0.1708, 0.6583], ["N", 0.0081, 0.8792, 0.7558], ["B", 0.3582, 0.4807, 0.9492], ["Y", 0.4493, 0.5661, 0.7506], ["B", 0.0163, 0.3449, 0.6402], ["O", 0.6646, 0.626, 0.8465], ["B", 0.5474, 0.956, 0.9366], ["N", 0.0876, 0.9822, 0.9073], ["O", 0.3374, 0.1251, 0.7717], ["N", 0.6008, 0.0418, 0.7488], ["O", 0.1898, 0.6663, 0.6789], ["O", 0.9874, 0.6297, 0.7162], ["Y", 0.9641, 0.5322, 0.6754], ["Y", 0.0996, 0.4136, 0.8689], ["O", 0.9284, 0.4509, 0.8938], ["O", 0.8992, 0.0027, 0.7835], ["O", 0.3266, 0.9296, 0.7045], ["Y", 0.3351, 0.8524, 0.6541], ["B", 0.1193, 0.6961, 0.9509], ["N", 0.6735, 0.3874, 0.6304], ["O", 0.0024, 0.2372, 0.8396], ["O", 0.7601, 0.3397, 0.6846], ["N", 0.8505, 0.3692, 0.7833], ["N", 0.8071, 0.8784, 0.9677], ["B", 0.4309, 0.5202, 0.8956], ["B", 0.9777, 0.8573, 0.9103], ["O", 0.2054, 0.4997, 0.8225], ["B", 0.7883, 0.987, 0.9537], ["O", 0.3813, 0.5364, 0.9215], ["O", 0.5128, 0.0132, 0.628], ["O", 0.7492, 0.5685, 0.6694], ["B", 0.3423, 0.2181, 0.7548], ["Y", 0.3925, 0.1908, 0.8214], ["Y", 0.7313, 0.8891, 0.8201], ["O", 0.6455, 0.0983, 0.6891], ["Y", 0.8287, 0.1597, 0.7665], ["B", 0.3486, 0.0433, 0.6924], ["O", 0.6642, 0.1557, 0.8721], ["Y", 0.6658, 0.6989, 0.9376], ["N", 0.8919, 0.1318, 0.9592], ["B", 0.7433, 0.5259, 0.6415], ["B", 0.9221, 0.0146, 0.7069], ["O", 0.0124, 0.0003, 0.6317], ["B", 0.7945, 0.4428, 0.7723], ["Y", 0.4284, 0.5789, 0.8298], ["O", 0.8189, 0.9572, 0.8622], ["O", 0.763, 0.5122, 0.8757], ["Y", 0.6354, 0.9584, 0.8837], ["N", 0.6715, 0.8165, 0.6317], ["N", 0.5903, 0.2434, 0.7224], ["O", 0.5447, 0.7123, 0.7919], ["O", 0.8614, 0.7405, 0.911], ["N", 0.369, 0.1392, 0.6736], ["N", 0.3422, 0.3112, 0.7374], ["N", 0.4962, 0.829, 0.8442], ["Y", 0.0561, 0.0836, 0.8651], ["O", 0.618, 0.3177, 0.8315], ["O", 0.4574, 0.7642, 0.7397], ["Y", 0.6846, 0.1974, 0.6465], ["O", 0.3543, 0.1868, 0.8654], ["O", 0.2198, 0.8097, 0.9655], ["O", 0.088, 0.2454, 0.8947], ["O", 0.4853, 0.5461, 0.9642], ["O", 0.0927, 0.7175, 0.9243], ["O", 0.3315, 0.3745, 0.6764], ["Y", 0.509, 0.3793, 0.6984], ["Y", 0.8363, 0.6869, 0.731], ["N", 0.227, 0.3797, 0.9589], ["N", 0.3692, 0.9511, 0.8189], ["Y", 0.2916, 0.9768, 0.9302], ["O", 0.0687, 0.3037, 0.7654], ["O", 0.0385, 0.3674, 0.6703], ["N", 0.499, 0.7782, 0.6741], ["O", 0.0291, 0.565, 0.9627], ["O", 0.8345, 0.6487, 0.6258], ["O", 0.2202, 0.74, 0.7729], ["Y", 0.8495, 0.8191, 0.6559], ["B", 0.4269, 0.8941, 0.8352], ["O", 0.7752, 0.6086, 0.9615], ["Y", 0.1567, 0.8921, 0.7934], ["Y", 0.0962, 0.1766, 0.9374], ["Y", 0.6304, 0.9074, 0.7116], ["O", 0.9958, 0.705, 0.8107], ["O", 0.4544, 0.9126, 0.9141], ["Y", 0.0656, 0.5545, 0.8008], ["Y", 0.1316, 0.2948, 0.7224], ["B", 0.9545, 0.9442, 0.7688], ["N", 0.5255, 0.0432, 0.958], ["B", 0.8818, 0.481, 0.8697], ["N", 0.7508, 0.5343, 0.7696], ["O", 0.5045, 0.1906, 0.9235], ["O", 0.3331, 0.6727, 0.6287], ["O", 0.8864, 0.0956, 0.7243]]}, "structure_after_r2scan": {"lattice_angstrom": [[9.567, 5.524, 0.0], [-9.567, 5.524, 0.0], [0.0, 0.0, 47.49]], "sites_fractional": [["Ga", 0.0024, 0.4977, 0.5921], ["Ga", 0.1614, 0.8303, 0.5925], ["Ga", 0.9957, 0.9949, 0.5934], ["Ga", 0.1628, 0.3344, 0.5917], ["Ga", 0.3299, 0.6684, 0.5921], ["Ga", 0.3332, 0.1637, 0.5834], ["Ga", 0.5011, 0.5037, 0.5841], ["Ga", 0.6625, 0.832, 0.594], ["Ga", 0.5008, 0.0001, 0.5912], ["Ga", 0.6749, 0.3474, 0.5934], ["Ga", 0.8347, 0.6652, 0.5872], ["Ga", 0.8404, 0.1709, 0.5912], ["N", 0.1639, 0.6657, 0.5773], ["N", 0.3329, 0.9977, 0.5768], ["N", 0.1654, 0.1664, 0.5787], ["N", 0.3314, 0.4989, 0.5779], ["N", 0.4997, 0.833, 0.5777], ["N", 0.501, 0.3345, 0.5772], ["N", 0.6665, 0.6694, 0.5762], ["N", 0.8312, 0.9986, 0.5788], ["N", 0.6699, 0.1733, 0.5792], ["N", 0.8392, 0.5007, 0.5761], ["N", 0.9997, 0.8356, 0.5768], ["N", 0.0023, 0.3337, 0.576], ["Ga", 0.1654, 0.6661, 0.5368], ["Ga", 0.3331, 0.9967, 0.5356], ["Ga", 0.1637, 0.1664, 0.5361], ["Ga", 0.3309, 0.5003, 0.5359], ["Ga", 0.5004, 0.833, 0.5369], ["Ga", 0.5023, 0.3338, 0.5349], ["Ga", 0.6684, 0.6696, 0.5352], ["Ga", 0.8325, 0.9995, 0.5373], ["Ga", 0.6677, 0.1679, 0.5374], ["Ga", 0.8351, 0.4994, 0.5359], ["Ga", 0.0012, 0.8346, 0.5363], ["Ga", 0.9995, 0.3338, 0.5359], ["N", 0.0, 0.5, 0.5226], ["N", 0.1667, 0.8333, 0.5226], ["N", 0.0, 0.0, 0.5226], ["N", 0.1667, 0.3333, 0.5226], ["N", 0.3333, 0.6667, 0.5226], ["N", 0.3333, 0.1667, 0.5226], ["N", 0.5, 0.5, 0.5226], ["N", 0.6667, 0.8333, 0.5226], ["N", 0.5, 0.0, 0.5226], ["N", 0.6667, 0.3333, 0.5226], ["N", 0.8333, 0.6667, 0.5226], ["N", 0.8333, 0.1667, 0.5226], ["Ga", 0.0, 0.5, 0.4814], ["Ga", 0.1667, 0.8333, 0.4814], ["Ga", 0.0, 0.0, 0.4814], ["Ga", 0.1667, 0.3333, 0.4814], ["Ga", 0.3333, 0.6667, 0.4814], ["Ga", 0.3333, 0.1667, 0.4814], ["Ga", 0.5, 0.5, 0.4814], ["Ga", 0.6667, 0.8333, 0.4814], ["Ga", 0.5, 0.0, 0.4814], ["Ga", 0.6667, 0.3333, 0.4814], ["Ga", 0.8333, 0.6667, 0.4814], ["Ga", 0.8333, 0.1667, 0.4814], ["N", 0.1667, 0.6667, 0.468], ["N", 0.3333, 1.0, 0.468], ["N", 0.1667, 0.1667, 0.468], ["N", 0.3333, 0.5, 0.468], ["N", 0.5, 0.8333, 0.468], ["N", 0.5, 0.3333, 0.468], ["N", 0.6667, 0.6667, 0.468], ["N", 0.8333, 1.0, 0.468], ["N", 0.6667, 0.1667, 0.468], ["N", 0.8333, 0.5, 0.468], ["N", 0.0, 0.8333, 0.468], ["N", 1.0, 0.3333, 0.468], ["Ga", 0.1667, 0.6667, 0.4267], ["Ga", 0.3333, 1.0, 0.4267], ["Ga", 0.1667, 0.1667, 0.4267], ["Ga", 0.3333, 0.5, 0.4267], ["Ga", 0.5, 0.8333, 0.4267], ["Ga", 0.5, 0.3333, 0.4267], ["Ga", 0.6667, 0.6667, 0.4267], ["Ga", 0.8333, 1.0, 0.4267], ["Ga", 0.6667, 0.1667, 0.4267], ["Ga", 0.8333, 0.5, 0.4267], ["Ga", 0.0, 0.8333, 0.4267], ["Ga", 1.0, 0.3333, 0.4267], ["N", 0.0, 0.5, 0.4133], ["N", 0.1667, 0.8333, 0.4133], ["N", 0.0, 0.0, 0.4133], ["N", 0.1667, 0.3333, 0.4133], ["N", 0.3333, 0.6667, 0.4133], ["N", 0.3333, 0.1667, 0.4133], ["N", 0.5, 0.5, 0.4133], ["N", 0.6667, 0.8333, 0.4133], ["N", 0.5, 0.0, 0.4133], ["N", 0.6667, 0.3333, 0.4133], ["N", 0.8333, 0.6667, 0.4133], ["N", 0.8333, 0.1667, 0.4133], ["Ga", 0.0, 0.5, 0.3721], ["Ga", 0.1667, 0.8333, 0.3721], ["Ga", 0.0, 0.0, 0.3721], ["Ga", 0.1667, 0.3333, 0.3721], ["Ga", 0.3333, 0.6667, 0.3721], ["Ga", 0.3333, 0.1667, 0.3721], ["Ga", 0.5, 0.5, 0.3721], ["Ga", 0.6667, 0.8333, 0.3721], ["Ga", 0.5, 0.0, 0.3721], ["Ga", 0.6667, 0.3333, 0.3721], ["Ga", 0.8333, 0.6667, 0.3721], ["Ga", 0.8333, 0.1667, 0.3721], ["N", 0.1667, 0.6667, 0.3586], ["N", 0.3333, 1.0, 0.3586], ["N", 0.1667, 0.1667, 0.3586], ["N", 0.3333, 0.5, 0.3586], ["N", 0.5, 0.8333, 0.3586], ["N", 0.5, 0.3333, 0.3586], ["N", 0.6667, 0.6667, 0.3586], ["N", 0.8333, 1.0, 0.3586], ["N", 0.6667, 0.1667, 0.3586], ["N", 0.8333, 0.5, 0.3586], ["N", 0.0, 0.8333, 0.3586], ["N", 1.0, 0.3333, 0.3586], ["H", 0.3333, 1.0, 0.3371], ["H", 0.1667, 0.1667, 0.3371], ["H", 0.3333, 0.5, 0.3371], ["H", 0.5, 0.8333, 0.3371], ["H", 0.6667, 0.6667, 0.3371], ["H", 0.6667, 0.1667, 0.3371], ["H", 0.8333, 0.5, 0.3371], ["H", 0.0, 0.8333, 0.3371], ["H", 1.0, 0.3333, 0.3371], ["Ga", 0.0039, 0.5071, 0.0005], ["Ga", 0.173, 0.838, 0.0012], ["Ga", 0.9705, 0.9864, 0.9972], ["Ga", 0.1724, 0.3393, 0.9974], ["Ga", 0.3359, 0.667, 0.0076], ["Ga", 0.3156, 0.157, 0.9959], ["Ga", 0.4983, 0.5006, 0.0025], ["Ga", 0.6795, 0.8356, 0.0016], ["Ga", 0.5094, 0.009, 0.9985], ["Ga", 0.67, 0.3322, 0.9993], ["Ga", 0.8252, 0.6601, 0.9983], ["Ga", 0.842, 0.1667, 0.9971], ["N", 0.1701, 0.6698, 0.0151], ["N", 0.3384, 0.0047, 0.0129], ["N", 0.1533, 0.1608, 0.0115], ["N", 0.3325, 0.4997, 0.016], ["N", 0.5055, 0.8363, 0.0117], ["N", 0.4943, 0.3273, 0.0106], ["N", 0.6657, 0.6636, 0.0152], ["N", 0.8293, 0.0048, 0.0173], ["N", 0.6756, 0.1706, 0.0134], ["N", 0.8337, 0.4993, 0.0133], ["N", 0.9976, 0.8299, 0.011], ["N", 0.0046, 0.3398, 0.0115], ["Ga", 0.1652, 0.6667, 0.056], ["Ga", 0.3348, 0.0021, 0.054], ["Ga", 0.1639, 0.1652, 0.0529], ["Ga", 0.3323, 0.4977, 0.0562], ["Ga", 0.5035, 0.8366, 0.0547], ["Ga", 0.4986, 0.3306, 0.0533], ["Ga", 0.6673, 0.6666, 0.0553], ["Ga", 0.8344, 0.002, 0.0561], ["Ga", 0.6695, 0.1675, 0.0539], ["Ga", 0.8327, 0.4998, 0.0543], ["Ga", 0.9987, 0.8335, 0.0534], ["Ga", 0.0001, 0.3329, 0.0532], ["N", 0.0, 0.5, 0.0682], ["N", 0.1667, 0.8333, 0.0682], ["N", 0.0, 0.0, 0.0682], ["N", 0.1667, 0.3333, 0.0682], ["N", 0.3333, 0.6667, 0.0682], ["N", 0.3333, 0.1667, 0.0682], ["N", 0.5, 0.5, 0.0682], ["N", 0.6667, 0.8333, 0.0682], ["N", 0.5, 0.0, 0.0682], ["N", 0.6667, 0.3333, 0.0682], ["N", 0.8333, 0.6667, 0.0682], ["N", 0.8333, 0.1667, 0.0682], ["Ga", 0.0, 0.5, 0.1094], ["Ga", 0.1667, 0.8333, 0.1094], ["Ga", 0.0, 0.0, 0.1094], ["Ga", 0.1667, 0.3333, 0.1094], ["Ga", 0.3333, 0.6667, 0.1094], ["Ga", 0.3333, 0.1667, 0.1094], ["Ga", 0.5, 0.5, 0.1094], ["Ga", 0.6667, 0.8333, 0.1094], ["Ga", 0.5, 0.0, 0.1094], ["Ga", 0.6667, 0.3333, 0.1094], ["Ga", 0.8333, 0.6667, 0.1094], ["Ga", 0.8333, 0.1667, 0.1094], ["N", 0.1667, 0.6667, 0.1229], ["N", 0.3333, 1.0, 0.1229], ["N", 0.1667, 0.1667, 0.1229], ["N", 0.3333, 0.5, 0.1229], ["N", 0.5, 0.8333, 0.1229], ["N", 0.5, 0.3333, 0.1229], ["N", 0.6667, 0.6667, 0.1229], ["N", 0.8333, 1.0, 0.1229], ["N", 0.6667, 0.1667, 0.1229], ["N", 0.8333, 0.5, 0.1229], ["N", 0.0, 0.8333, 0.1229], ["N", 1.0, 0.3333, 0.1229], ["Ga", 0.1667, 0.6667, 0.1641], ["Ga", 0.3333, 1.0, 0.1641], ["Ga", 0.1667, 0.1667, 0.1641], ["Ga", 0.3333, 0.5, 0.1641], ["Ga", 0.5, 0.8333, 0.1641], ["Ga", 0.5, 0.3333, 0.1641], ["Ga", 0.6667, 0.6667, 0.1641], ["Ga", 0.8333, 1.0, 0.1641], ["Ga", 0.6667, 0.1667, 0.1641], ["Ga", 0.8333, 0.5, 0.1641], ["Ga", 0.0, 0.8333, 0.1641], ["Ga", 1.0, 0.3333, 0.1641], ["N", 0.0, 0.5, 0.1775], ["N", 0.1667, 0.8333, 0.1775], ["N", 0.0, 0.0, 0.1775], ["N", 0.1667, 0.3333, 0.1775], ["N", 0.3333, 0.6667, 0.1775], ["N", 0.3333, 0.1667, 0.1775], ["N", 0.5, 0.5, 0.1775], ["N", 0.6667, 0.8333, 0.1775], ["N", 0.5, 0.0, 0.1775], ["N", 0.6667, 0.3333, 0.1775], ["N", 0.8333, 0.6667, 0.1775], ["N", 0.8333, 0.1667, 0.1775], ["Ga", 0.0, 0.5, 0.2188], ["Ga", 0.1667, 0.8333, 0.2188], ["Ga", 0.0, 0.0, 0.2188], ["Ga", 0.1667, 0.3333, 0.2188], ["Ga", 0.3333, 0.6667, 0.2188], ["Ga", 0.3333, 0.1667, 0.2188], ["Ga", 0.5, 0.5, 0.2188], ["Ga", 0.6667, 0.8333, 0.2188], ["Ga", 0.5, 0.0, 0.2188], ["Ga", 0.6667, 0.3333, 0.2188], ["Ga", 0.8333, 0.6667, 0.2188], ["Ga", 0.8333, 0.1667, 0.2188], ["N", 0.1667, 0.6667, 0.2322], ["N", 0.3333, 1.0, 0.2322], ["N", 0.1667, 0.1667, 0.2322], ["N", 0.3333, 0.5, 0.2322], ["N", 0.5, 0.8333, 0.2322], ["N", 0.5, 0.3333, 0.2322], ["N", 0.6667, 0.6667, 0.2322], ["N", 0.8333, 1.0, 0.2322], ["N", 0.6667, 0.1667, 0.2322], ["N", 0.8333, 0.5, 0.2322], ["N", 0.0, 0.8333, 0.2322], ["N", 1.0, 0.3333, 0.2322], ["H", 0.3333, 1.0, 0.2537], ["H", 0.1667, 0.1667, 0.2537], ["H", 0.3333, 0.5, 0.2537], ["H", 0.5, 0.8333, 0.2537], ["H", 0.6667, 0.6667, 0.2537], ["H", 0.6667, 0.1667, 0.2537], ["H", 0.8333, 0.5, 0.2537], ["H", 0.0, 0.8333, 0.2537], ["H", 1.0, 0.3333, 0.2537], ["O", 0.5722, 0.5484, 0.7225], ["Y", 0.4545, 0.848, 0.7839], ["N", 0.6713, 0.0101, 0.8052], ["Y", 0.2031, 0.6854, 0.7272], ["N", 0.5613, 0.5233, 0.8945], ["O", 0.2219, 0.4945, 0.722], ["N", 0.9039, 0.4384, 0.8431], ["O", 0.0283, 0.0662, 0.6947], ["O", 0.252, 0.1103, 0.959], ["Y", 0.264, 0.5221, 0.6688], ["B", 0.5608, 0.7792, 0.6527], ["O", 0.1208, 0.0413, 0.8259], ["N", 0.6509, 0.9173, 0.9357], ["N", 0.7992, 0.8455, 0.7028], ["O", 0.347, 0.3362, 0.8148], ["O", 0.1649, 0.8392, 0.6297], ["Y", 0.7478, 0.1973, 0.8328], ["O", 0.1337, 0.3256, 0.6304], ["O", 0.0005, 0.4582, 0.63], ["O", 0.8695, 0.2038, 0.6301], ["Y", 0.7514, 0.502, 0.8191], ["B", 0.5503, 0.1046, 0.7409], ["Y", 0.1239, 0.2345, 0.8066], ["O", 0.6836, 0.3114, 0.9602], ["B", 0.6531, 0.5509, 0.8716], ["O", 0.3275, 0.4765, 0.8751], ["Y", 0.86, 0.5354, 0.9296], ["B", 0.6369, 0.1985, 0.702], ["Y", 0.5613, 0.2587, 0.8827], ["B", 0.5789, 0.1858, 0.9489], ["Y", 0.1637, 0.1558, 0.6597], ["N", 0.9804, 0.8423, 0.7581], ["B", 0.3545, 0.4821, 0.95], ["Y", 0.4258, 0.5453, 0.7515], ["B", 0.0024, 0.3321, 0.6405], ["O", 0.6478, 0.5999, 0.8451], ["B", 0.5395, 0.952, 0.9378], ["N", 0.0696, 0.9772, 0.9099], ["O", 0.3057, 0.0962, 0.7764], ["N", 0.5794, 0.0129, 0.751], ["O", 0.1703, 0.6478, 0.6799], ["O", 0.9685, 0.5964, 0.7199], ["Y", 0.9432, 0.5057, 0.6791], ["Y", 0.079, 0.3925, 0.8686], ["O", 0.9209, 0.4409, 0.8942], ["O", 0.8837, 0.9751, 0.7867], ["O", 0.3022, 0.9082, 0.7045], ["Y", 0.3197, 0.8357, 0.6553], ["B", 0.1115, 0.7013, 0.9497], ["N", 0.6793, 0.3837, 0.6322], ["O", 0.9746, 0.2058, 0.8399], ["O", 0.7227, 0.3186, 0.6879], ["N", 0.8198, 0.3359, 0.7845], ["N", 0.7993, 0.8721, 0.9682], ["B", 0.4226, 0.5087, 0.8962], ["B", 0.9643, 0.849, 0.912], ["O", 0.1833, 0.4658, 0.8234], ["B", 0.7789, 0.9796, 0.9542], ["O", 0.3884, 0.5415, 0.9226], ["O", 0.5004, 0.006, 0.6293], ["O", 0.7811, 0.5754, 0.6699], ["B", 0.3148, 0.1907, 0.7596], ["Y", 0.3625, 0.1451, 0.8284], ["Y", 0.7027, 0.8501, 0.8214], ["O", 0.624, 0.0768, 0.6903], ["Y", 0.8056, 0.128, 0.7688], ["B", 0.3229, 0.0228, 0.6931], ["O", 0.6568, 0.1291, 0.8742], ["Y", 0.655, 0.6902, 0.9374], ["N", 0.8835, 0.1246, 0.9602], ["B", 0.75, 0.5255, 0.642], ["B", 0.8968, 0.9883, 0.7083], ["O", 0.9993, 0.9911, 0.6317], ["B", 0.7656, 0.408, 0.7719], ["Y", 0.4053, 0.5432, 0.8316], ["O", 0.7849, 0.9211, 0.8637], ["O", 0.7549, 0.5003, 0.876], ["Y", 0.6048, 0.9248, 0.8849], ["N", 0.6595, 0.806, 0.633], ["N", 0.5505, 0.2039, 0.7246], ["O", 0.5133, 0.6762, 0.7927], ["O", 0.8491, 0.7307, 0.9115], ["N", 0.3416, 0.122, 0.6753], ["N", 0.3152, 0.2859, 0.7424], ["N", 0.4678, 0.7896, 0.8464], ["Y", 0.0121, 0.0522, 0.8667], ["O", 0.5943, 0.2825, 0.8343], ["O", 0.4351, 0.7401, 0.7403], ["Y", 0.6749, 0.1847, 0.6487], ["O", 0.3505, 0.1341, 0.8737], ["O", 0.2101, 0.8186, 0.9636], ["O", 0.0623, 0.2274, 0.8947], ["O", 0.4793, 0.5485, 0.9659], ["O", 0.0809, 0.7146, 0.9229], ["O", 0.2958, 0.3495, 0.6823], ["Y", 0.4708, 0.3413, 0.7035], ["Y", 0.8116, 0.6537, 0.7319], ["N", 0.2222, 0.3812, 0.959], ["N", 0.34, 0.9132, 0.8217], ["Y", 0.2894, 0.9939, 0.9259], ["O", 0.0464, 0.2772, 0.7679], ["O", 0.0153, 0.3439, 0.6708], ["N", 0.4792, 0.7561, 0.6749], ["O", 0.025, 0.5707, 0.9625], ["O", 0.8132, 0.6464, 0.6249], ["O", 0.1995, 0.7112, 0.7745], ["Y", 0.8421, 0.8125, 0.6576], ["B", 0.3967, 0.8523, 0.8372], ["O", 0.7669, 0.6026, 0.9618], ["Y", 0.1304, 0.8547, 0.7959], ["Y", 0.0872, 0.1763, 0.9372], ["Y", 0.6083, 0.8831, 0.7127], ["O", 0.9709, 0.6651, 0.811], ["O", 0.4416, 0.9085, 0.9163], ["Y", 0.042, 0.5159, 0.8002], ["Y", 0.1084, 0.2702, 0.7245], ["B", 0.9304, 0.9111, 0.7711], ["N", 0.5332, 0.0453, 0.9596], ["B", 0.8701, 0.4633, 0.8697], ["N", 0.7221, 0.5, 0.7694], ["O", 0.5106, 0.1948, 0.9258], ["O", 0.3174, 0.6582, 0.6294], ["O", 0.8656, 0.0709, 0.7261]]}, "definitions": "The barrier for holes is the channel's valence edge less the insulator's, and that for electrons is the insulator's conduction edge less the channel's. By our own rule, the glass's valence edge passes over one filled level for every 20 anions, which in oxides usually puts it 0.2 to 0.7 eV under the highest, and with nitrogen can put it further. Its conduction edge passes over up to as many empty levels that are spread over fewer than ten atoms.", "run_times": ["r²SCAN and HSE06 on the channel's crystal (4 atoms): 11 s on 16 vCPUs (Intel Xeon).", "melt, quench and vibrations of the glass with PET-MAD, 6 runs (115 atoms): 1,959 to 2,576 s each on 4 vCPUs (AMD EPYC).", "r²SCAN relaxation of the glass in the DFT code, 6 runs (115 atoms): 217 to 849 s each on 16 vCPUs (Intel Xeon).", "levels of the glass in the DFT code, once with HSE06 and twice with dielectric-dependent PBE0, 6 runs (115 atoms): 375 to 1,295 s each on 16 vCPUs (Intel Xeon).", "melt and quench of the insulator on the channel with PET-MAD, 10 runs (291 atoms): 919 to 2,145 s each on 16 vCPUs (AMD EPYC).", "r²SCAN relaxation of the stack in the DFT code, 10 runs (381 atoms): 495 to 1,134 s each on 16 vCPUs (Intel Xeon)."]}